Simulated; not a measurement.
{"formula": "RaAcCuTe3", "space_group": "Cmcm", "property": "relaxed structure and formation energy", "method": {"name": "r²SCAN+rVV10", "program": "dft", "known_error": "On compounds with a large volume per atom in our tests, it missed measured formation enthalpies by 0.06 eV per atom and volumes by 1.7% on average."}, "notes": ["A learned potential took the relaxation's first steps, and DFT finished it. No distortion of lower symmetry was looked for, except any that an order of spins or orbitals brings, so the crystal may be unstable against one.", "The values with spin–orbit coupling rest on a further run, with no atom moved. All the others leave it out.", "The hull is built from a list of measured and predicted phases of these elements, in the same method. Most of those were relaxed by a learned potential and then loosely by DFT, which in a few left the potential's cell as it was.", "In our tests the cohesive energies of 22 transition metals missed by 0.4 eV per atom on average, and a compound carries its elements' errors in proportion.", "A label such as Te1 counts that element's sites, in the structure's order.", "The formation energy is relative to bcc Ra, fcc Cu, fcc Ac and trigonal Te.", "Nearly all the compounds of Ra from which the hull is built are copies of like elements' compounds, so a missing competing phase is likelier than usual.", "Radium and actinium have no stable isotopes, so this crystal is radioactive.", "r²SCAN+rVV10 puts Cu's and Ag's filled d levels too high, so such a compound's gap is typically 0.6 to 1.1 eV too narrow, and can close.", "With spin–orbit coupling a gap in r²SCAN+rVV10 is usually too narrow, so it needn't be nearer the real one than the gap without."], "values": {"formation_energy_eV_per_atom": -1.482, "energy_above_hull_meV_per_atom": 26, "cohesive_energy_eV_per_atom": 4.34, "band_gap_eV": 1.23, "gap_is_direct": false, "least_direct_gap_eV": 1.5, "density_g_per_cm3": 6.95, "volume_Å3_per_atom": 35.79, "magnetic_order": "none", "formation_energy_with_spin_orbit_eV_per_atom": -1.474, "band_gap_with_spin_orbit_eV": 1.04, "least_direct_gap_with_spin_orbit_eV": 1.36, "dimensions_of_bonding": 3, "is_polar": false, "nearest_neighbours_Å": {"Cu–Te": 2.66, "Ac–Te": 3.22, "Ra–Te": 3.57}, "neighbours": {"Ra": "8 Te (2 at 3.57, 4 at 3.59 and 2 at 4.28 Å) and 3 Cu (2 at 4.01 and 1 at 4.25 Å) [1 more Te at 4.81 Å]", "Cu": "4 Te (2 at 2.66 and 2 at 2.79 Å) [CuTe₄ tetrahedron]", "Ac": "6 Te (2 at 3.22 and 4 at 3.30 Å) [AcTe₆ octahedron, angles 86 to 94°]", "Te1": "2 Cu at 2.79 Å (113° apart), 2 Ac at 3.22 Å and 2 Ra at 3.57 Å", "Te2": "1 Cu at 2.66 Å, 2 Ac at 3.30 Å and 3 Ra (2 at 3.59 and 1 at 4.28 Å)"}, "shortest_distances_of_other_pairs_Å": {"Cu–Ac": 3.89}, "lowest_mixture_of_other_formulas": [{"formula": "AcTe2", "space_group": "P4bm", "share_of_atoms": 0.5, "formation_energy_eV_per_atom": -1.687, "structure_is_by_analogy": true}, {"formula": "RaTe", "space_group": "Fm-3m", "share_of_atoms": 0.333, "formation_energy_eV_per_atom": -1.994, "structure_is_by_analogy": true}, {"formula": "Cu", "share_of_atoms": 0.167}], "energy_above_that_mixture_meV_per_atom": 26}, "structure": {"cell": {"a": 4.648, "b": 15.04, "c": 12.288}, "sites": [["Ra", "4c", 0, 0.255, 0.25], ["Cu", "4c", 0, 0.5378, 0.25], ["Ac", "4a", 0, 0, 0], ["Te", "4c", 0, 0.935, 0.25], ["Te", "8f", 0, 0.3574, 0.5754]], "relaxed_in": "r²SCAN+rVV10", "before_relaxation": {"source": "a guess, made by putting other elements into another crystal's structure, with its cell estimated from like compounds, by learned potentials and a fit to DFT's volumes", "space_group": "Cmcm", "cell": {"a": 4.627, "b": 15.066, "c": 12.385}, "sites": [["Ra", "4c", 0, 0.2557, 0.25], ["Cu", "4c", 0, 0.5418, 0.25], ["Ac", "4a", 0, 0, 0], ["Te", "4c", 0, 0.9429, 0.25], ["Te", "8f", 0, 0.3551, 0.5741]]}}, "notes_on_the_results": {"notes": ["Through its 8 Te, Ra shares faces with 2 Ra, edges with 4 Ra, 3 Cu and 6 Ac, and corners with 4 Cu and 4 Ac. Through its 4 Te, Cu shares edges with 3 Ra and 4 Ac, and corners with 4 Ra and 2 Cu (Cu–Te–Cu 113°). Through its 6 Te, Ac shares edges with 6 Ra, 4 Cu and 2 Ac, and corners with 4 Ra and 2 Ac (Ac–Te–Ac 145°).", "Another structure of this formula, one built by analogy with a form of BaLaCuTe₃, in space group Pnma, lies 24 meV per atom below the crystal. That structure has a formation energy of −1.506 eV per atom and 34.0 Å³ per atom, and is listed with 24 atoms in its primitive cell. On its own mesh of k-points, that structure's gap is 0.9 eV in r²SCAN+rVV10 (a full calculation, which looks between those k-points, may find it up to 1 eV narrower, or closed).", "The relaxed crystal is itself among the listed phases, one built by analogy with a form of BaPrCuTe₃.", "No moments survive from a start with parallel spins.", "The band gap is indirect, from Γ to the zone-boundary point k = (0, 1, 0). The least direct gap lies at the zone-boundary point k = (0, 1, 0). Here k is in the reciprocal axes of the conventional cell."]}, "run_times": {"relaxation_and_ground_state": ["The learned potential PET-MAD, first guess at the structure, which DFT may not use (12 atoms): 14 s on 4 vCPUs (Intel Xeon).", "r²SCAN+rVV10 single point, 2 runs (12 atoms): 75 s (20 k-points) and 3.0 min (24 k-points, spin-polarised) on 4 vCPUs (Intel Xeon).", "r²SCAN+rVV10 relaxation (12 atoms, 24 k-points, 11 steps): 8.8 min on 4 vCPUs (Intel Xeon).", "r²SCAN+rVV10 relaxation (12 atoms, 96 k-points, 2 steps): 65 s on 16 vCPUs (Intel Xeon).", "r²SCAN+rVV10 single point with band energies (12 atoms, 24 k-points, bands at 49 k-points): 40 s on 16 vCPUs (Intel Xeon).", "r²SCAN+rVV10 single point with band energies (12 atoms, 24 k-points, bands at 8 k-points): 1.8 min on 4 vCPUs (Intel Xeon).", "r²SCAN+rVV10+SOC single point with band energies, 2 runs (12 atoms, 20 k-points): 2.0 min (bands at 10 k-points) and 12 min (with a search for the band edges over many further k-points) on 16 vCPUs (Intel Xeon).", "Together these used 5.2 vCPU-hours."]}}